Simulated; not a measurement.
{"formula": "Ba4TiSb4", "space_group": "P4_2/nmc", "property": "self-trapping of a carrier as a small polaron", "of": {"carrier": "hole"}, "method": {"name": "r²SCAN+rVV10 supercell at one k-point, searched from several distortions in PBEsol, with the carrier's self-interaction avoided by taking its energy from an orbital of the distorted, neutral cell and its forces from a run with a twentieth of it, and corrected for the cell's size", "program": "VASP 6.6.1, with our DFT code for the permittivities, and pydefect 0.10.1 for the correction", "known_error": "In 34 cases in oxides and halides, of which only three were free holes, it agreed with measurement on whether a carrier traps itself."}, "notes": ["A starting distortion around a single atom was calculated for Sb and Ba, and for no other element.", "The values leave out spin–orbit coupling.", "The remaining notes are on the crystal's structure and ground state.", "Without spin–orbit coupling, a narrow gap in r²SCAN+rVV10 of a compound of Sb, Te, Hg or Tl can be too wide as well as too narrow.", "With spin–orbit coupling a gap in r²SCAN+rVV10 is usually too narrow, so it needn't be nearer the real one than the gap without."], "structure": {"origin_choice": 2, "cell": {"a": 9.975, "c": 7.267}, "sites": [["Ba", "8g", 0.25, 0.0228, 0.5653], ["Ti", "2a", 0.75, 0.25, 0.75], ["Sb", "8g", 0.25, 0.5249, 0.0484]], "relaxed_in": "r²SCAN+rVV10", "starting_structure": "a calculated one from the Alexandria database"}, "values": {"trapping_energy_eV": 0.0}, "ground_state": {"method": "r²SCAN+rVV10", "program": "our DFT code", "energy_above_hull_meV_per_atom": 17, "magnetic_order": "none"}, "notes_on_the_results": {"notes": ["The supercell has 54 atoms, and its images lie 10.0 Å apart. In that cell, at one mean-value k-point, away from Γ, VASP relaxed two starting distortions with PBEsol, and then with r²SCAN+rVV10 the lowest that stayed localised and the likeliest that didn't. In r²SCAN+rVV10, at that k-point, the undistorted cell's highest filled orbital is 79% on Sb and 19% on Ba, counting only what lies within spheres about the atoms.", "No self-trapped hole was found. Held on a pair of Sb that were 4.29 Å apart, it costs 0.15 eV more than a free hole at the valence-band top, and is on the verge of spreading out. So the trapping energy is given as 0. A large polaron, wider than the cell, isn't ruled out.", "The remaining notes are on the crystal's structure and ground state.", "Another structure of this formula, one built by analogy with a form of Ba₄TiAs₄, in space group P-43n, lies 17 meV per atom below the crystal."]}, "run_times": {"this_property": ["Our DFT code, r²SCAN single point, 2 runs (18 atoms): 16 s (16 k-points) and 27 s (54 k-points) on 4 vCPUs (AMD EPYC).", "Our DFT code, r²SCAN single point with band energies, 3 runs (18 atoms, 54 k-points): from 12 s (bands at 9 k-points) to 19 s (bands at 38 k-points) on 16 vCPUs (AMD EPYC), summing to 43 s.", "Our DFT code, r²SCAN DFPT Γ-point phonons, permittivity and Born charges with their ground state (18 atoms, 54 k-points, further k-points of its own for the field's response): 1.8 min on 16 vCPUs (AMD EPYC).", "pydefect, finite-size charge corrections, 3 runs: 3 to 5 s each on 4 vCPUs, summing to 12 s."]}}